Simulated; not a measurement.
{"conductor": "Hf (hcp)", "boundary": "(11-22)[1-100] symmetric tilt boundary", "disorientation_deg": 65, "series": ["The resistance of grain boundaries in Hf (hcp): symmetric tilt about [1-100]", "The resistance of grain boundaries in Hf (hcp): twins by 180° about the boundary's normal", "The resistance of the (11-22)[1-100] symmetric tilt boundary in hcp conductors"], "method": "Landauer transmission at zero bias between two semi-infinite perfect crystals, from plane-wave PAW DFT in our DFT code, in r²SCAN, PBEsol, LAK (the meta-GGA of Lebeda, Aschebrock and Kümmel) and PBEsol+SOC (with spin–orbit coupling), all on one structure. The junction's potential comes from a slab of 72 atoms, with about 15 Å or more of each crystal, k-points that span 38 Å or more, a Gaussian smearing of 0.1 eV and no search for lower electronic states. Each crystal's potential comes from a bulk run of its own. The plane waves fade out smoothly around 330 eV in r²SCAN, 300 eV in PBEsol, 570 eV in LAK and 300 eV in PBEsol+SOC. The conductance per area, G, is averaged over the electrons' energies at 300 K, with the atoms at rest, and is summed over 519 inequivalent k-points in r²SCAN, which the program refined. With G₁ and G₂ the perfect crystals' ballistic conductances, the specific resistance is 1/G − (1/G₁ + 1/G₂)/2, a formula that takes the arriving electrons' directions to be randomised. 1 fΩ m² is 10⁻¹⁵ Ω m². In r²SCAN, PBEsol, LAK and PBEsol+SOC we left out the program's second self-consistent run, at 300 K and on refined k-points.", "structure_found_by": "The clean boundary is flat, ordered and at 0 K. 1,933 trials on interatomic potentials, ranked by the learned potential PET-MAD, proposed its forms. r²SCAN relaxed the best in a periodic bicrystal, whose boundaries are about 14 Å apart, and this is the lowest that ended soundly, or the simplest that ties with it. It was then set between two perfect crystals at r²SCAN's lattice, which were held at the offset of that bicrystal's grains, and r²SCAN relaxed the 19 Å between them again, in a slab with about 7 Å or more of each.", "tests": "On 15 ordered grain boundaries in 11 conductors, 25 Å of each crystal in the slab changed the resistance by at most 0.5%. Relaxing a region about 10 Å thicker around each of those boundaries changed its resistance by at most 2%. As a second code, SIESTA with TBtrans repeated 200 of our smaller ordered boundaries in PBEsol, on the same structures and by the same formula. Of those, 95 had a guest, and 183 were drawn at random. It gave no result on 2 more. Our DFT code's whole resistance differed from SIESTA's by a median 1.3%, and by at most 20%.", "lab_check": "This method missed its lab check. As a share of what measured polycrystals show for each boundary crossed, which is itself uncertain by up to twofold, the median resistance of clean coincidence boundaries was about 90% in Al, 20% in Cu and 20% in Ni. Against less certain measurements it was about 50% in Au and 80% in Mo. Aluminium's coherent twin resisted 9 times as much as in its one measurement, in each of two programs. Earlier studies by this method missed too, as real boundaries in bulk metals resisted more than the calculated ones.", "results": {"r²SCAN": {"specific_resistance_fOhm_m2": 3.44, "conductance_per_fOhm_m2": 0.1874, "perfect_crystal's_ballistic_conductance_per_fOhm_m2": 0.528, "percent_of_channels_reflected": 64.5, "program's_estimate_of_the_k_sum's_error_in_the_conductance_percent": 0.7}, "PBEsol": {"specific_resistance_fOhm_m2": 3.12, "conductance_per_fOhm_m2": 0.2011, "perfect_crystal's_ballistic_conductance_per_fOhm_m2": 0.541, "percent_of_channels_reflected": 62.8, "program's_estimate_of_the_k_sum's_error_in_the_conductance_percent": 0.7}, "LAK": {"specific_resistance_fOhm_m2": 3.66, "conductance_per_fOhm_m2": 0.1787, "perfect_crystal's_ballistic_conductance_per_fOhm_m2": 0.517, "percent_of_channels_reflected": 65.4, "program's_estimate_of_the_k_sum's_error_in_the_conductance_percent": 0.7}, "PBEsol+SOC": {"specific_resistance_fOhm_m2": 3.1, "conductance_per_fOhm_m2": 0.2007, "perfect_crystal's_ballistic_conductance_per_fOhm_m2": 0.531, "percent_of_channels_reflected": 62.2, "program's_estimate_of_the_k_sum's_error_in_the_conductance_percent": 0.8}}, "range_across_methods_as_percent_of_their_mean": 16.9, "resistivity_that_one_such_boundary_across_a_line_every_10_nm_would_add_uOhm_cm": {"r²SCAN": 34.4, "PBEsol": 31.2, "LAK": 36.6, "PBEsol+SOC": 31.0}, "copper_calculated_likewise": {"boundary": "Σ5 (210)[001] symmetric tilt boundary", "specific_resistance_fOhm_m2": {"r²SCAN": 0.142, "PBEsol": 0.14, "LAK": 0.146}, "this_boundary's_over_that": {"r²SCAN": 24, "PBEsol": 22, "LAK": 25}}, "the_boundary": {"about": "In r²SCAN, for the clean boundary in the periodic bicrystal. A bond joins atoms within 3.84 Å. An atom is disturbed if its neighbours lie, as a root mean square, over a tenth of the shortest bond from their places in either grain.", "lattice_constants_A": [3.198, 3.198, 5.047], "energy_J_m2": 0.387, "excess_volume_A3_per_A2": 0.09, "repeat's_area_A2": 33.1, "the_boundary's_plane_is": "a glide plane", "disturbed_atoms_per_nm2": 36.3, "net_bonds_missing_per_nm2": 6.0, "shortest_distances_A": {"bicrystal": {"Hf–Hf": 2.98}, "bulk": {"Hf–Hf": 3.13}}}, "its_electrons": {"method": "r²SCAN", "percent_reflected_at_0.15_eV_below_the_Fermi_level_at_it_and_0.15_eV_above": [63, 65, 62]}, "structure": {"repeat_in_the_plane_A": [[5.54, 0.0, 0.0], [0.0, 5.9747, 0.0]], "lower_crystal": {"fills_the_heights_below_A": 4.097, "vectors_A": [[5.54, 0.0, 0.0], [0.0, 5.9747, 0.0], [-2.77, 0.8561, 1.3508]], "atoms_A": [["Hf", 3.232, 1.922, 7.474], ["Hf", 5.078, 4.053, 6.123]]}, "atoms_between_A": [["Hf", 3.237, 0.199, 4.764], ["Hf", 2.303, 3.186, 4.764], ["Hf", 0.449, 1.05, 6.119], ["Hf", 5.091, 4.038, 6.119], ["Hf", 3.209, 1.912, 7.472], ["Hf", 2.331, 4.899, 7.472], ["Hf", 5.04, 5.79, 8.831], ["Hf", 0.5, 2.803, 8.831], ["Hf", 3.217, 3.485, 10.153], ["Hf", 2.323, 0.497, 10.153], ["Hf", 5.36, 1.627, 11.543], ["Hf", 0.18, 4.614, 11.543], ["Hf", 2.243, 3.058, 13.031], ["Hf", 3.297, 0.071, 13.031], ["Hf", 0.527, 0.071, 14.162], ["Hf", 5.013, 3.058, 14.162], ["Hf", 2.95, 4.614, 15.65], ["Hf", 2.59, 1.627, 15.65], ["Hf", 5.093, 0.497, 17.041], ["Hf", 0.447, 3.485, 17.041], ["Hf", 3.27, 2.803, 18.363], ["Hf", 2.27, 5.79, 18.363], ["Hf", 0.439, 1.912, 19.722], ["Hf", 5.101, 4.899, 19.722], ["Hf", 2.321, 4.038, 21.075], ["Hf", 3.219, 1.05, 21.075], ["Hf", 5.073, 3.186, 22.43], ["Hf", 0.467, 0.199, 22.43]], "upper_crystal": {"fills_the_heights_above_A": 23.097, "vectors_A": [[-5.54, 0.0, 0.0], [0.0, -5.9747, 0.0], [2.77, -0.8561, 1.3508]], "atoms_A": [["Hf", 2.308, 4.053, 21.07], ["Hf", 0.462, 1.922, 19.72]]}}, "run_times": ["r²SCAN relaxation between two leads, in our DFT code (48 atoms): 102 s on 16 vCPUs (AMD EPYC).", "r²SCAN transmission in our DFT code (72 atoms): 905 s on 16 vCPUs (Intel Xeon 6975P-C).", "PBEsol transmission in our DFT code (72 atoms): 1,671 s on 16 vCPUs (AMD EPYC 9755).", "LAK transmission in our DFT code (72 atoms): 1,949 s on 16 vCPUs (Intel Xeon 6975P-C).", "PBEsol+SOC transmission in our DFT code (72 atoms): 170 s on one H100."]}